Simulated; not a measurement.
{"series": "The Al vacancy on Cu2Al3 (D513)", "what_changes": "the face", "about": "These values are gathered from the members' own records, and the series may have further members that aren't given here. A pair of members is compared in the methods that have both. The methods disagree on it if two put it in opposite orders, each by more than any stated margin, and it's otherwise too close to tell if one is within that margin. Signs are counted likewise. A percentage is null where the mean size is within the margin. Agreement between methods doesn't show that they're right.", "quantities": [{"quantity": "its migration barrier in the easiest direction, in eV", "methods_and_checks": ["Plane-wave DFT, on the structures of each member's meta-GGA, which began from a learned potential's search. PBEsol and RPBE are single points. A migration barrier is the highest saddle of the lowest route found on which the defect advances without end, over the lowest form that has the same atoms, which needn't lie on that route. The faces are bare and relaxed, and are ideal cuts unless a note says otherwise. A plane's energy here is the mean of an ideal cut's two sides, so a single face of another plane can be lower. This method missed its lab check. The main method differed from 11 measured barriers of a metal's own adatom, on faces of Al, Cu, Ir, Rh and W, by 22% on average (9 too high), and gave no value for 1 more. Our limit for passing is 20%. Vacancies, formation energies and compounds' faces are unchecked."], "members": [{"member": "(0001)", "note": "Its cell has 90 sites. We chose this cut among ideal ones. In r²SCAN the Al adatom on (0001) forms for under 0.15 eV, so in equilibrium this face wouldn't stay as it was cut. In r²SCAN the Cu adatom on (0001) forms for under 0.15 eV, so in equilibrium this face wouldn't stay as it was cut.", "r²SCAN": 0.63, "PBEsol": 0.57, "RPBE": 0.6}, {"member": "(0001), in a rearranged cut", "note": "Its cell has 90 sites. Its face's top atoms have shifted, to a form that DFT puts under the ideal cut. In r²SCAN the Al adatom on (0001) forms for under 0.15 eV, so in equilibrium this face wouldn't stay in this form. In r²SCAN the Cu adatom on (0001) forms for under 0.15 eV, so in equilibrium this face wouldn't stay in this form.", "r²SCAN": 0.91, "PBEsol": 0.71, "RPBE": 0.63}, {"member": "(10-10)", "note": "Its cell has 84 sites. In r²SCAN the Al vacancy on (10-10) rests at 0 K as Cu vacancy and Cu on Al's site, which is 0.59 eV lower, and its barrier counts from there. From the route's own lowest form its barrier is 0.67 eV in r²SCAN. On the potential it also had a lower form that was too wide, deep or tangled to be followed. In r²SCAN the Al adatom on (10-10) forms for under 0.15 eV, so in equilibrium this face wouldn't stay as it was cut. In r²SCAN the Cu vacancy on (10-10) forms for under 0.15 eV, so in equilibrium this face wouldn't stay as it was cut.", "r²SCAN": 1.26, "PBEsol": 1.25, "RPBE": 1.03}, {"member": "(11-20)", "note": "Its cell has 100 sites. In r²SCAN the Al adatom on (11-20) forms for under 0.15 eV, so in equilibrium this face wouldn't stay as it was cut. In r²SCAN the Cu adatom on (11-20) forms for under 0.15 eV, so in equilibrium this face wouldn't stay as it was cut.", "r²SCAN": 0.85, "PBEsol": 0.86, "RPBE": 0.64}], "agreement": {"margin": 0.05, "all methods": {"on_each_member's_sign": {"agree": 4, "disagree": 0}, "on_each_pair's_order": {"agree": 3, "disagree": 1, "too_close_to_tell": 2}}, "PBEsol against r²SCAN": {"on_each_member's_sign": {"agree": 4, "disagree": 0}, "on_each_pair's_order": {"agree": 5, "disagree": 1}, "mean_difference": -0.065, "mean_absolute_difference_as_percent_of_the_mean_size": 7.7, "mean_absolute_difference_in_changes_between_members_as_percent_of_their_mean_size": 34.9}, "RPBE against r²SCAN": {"on_each_member's_sign": {"agree": 4, "disagree": 0}, "on_each_pair's_order": {"agree": 3, "disagree": 0, "too_close_to_tell": 3}, "mean_difference": -0.188, "mean_absolute_difference_as_percent_of_the_mean_size": 20.5, "mean_absolute_difference_in_changes_between_members_as_percent_of_their_mean_size": 39.5}}}, {"quantity": "its activation energy in the easiest direction, with its effective formation from the bulk at the exact composition, in eV", "methods_and_checks": ["Plane-wave DFT, on the structures of each member's meta-GGA, which began from a learned potential's search. PBEsol and RPBE are single points. A migration barrier is the highest saddle of the lowest route found on which the defect advances without end, over the lowest form that has the same atoms, which needn't lie on that route. The faces are bare and relaxed, and are ideal cuts unless a note says otherwise. A plane's energy here is the mean of an ideal cut's two sides, so a single face of another plane can be lower. This method missed its lab check. The main method differed from 11 measured barriers of a metal's own adatom, on faces of Al, Cu, Ir, Rh and W, by 22% on average (9 too high), and gave no value for 1 more. Our limit for passing is 20%. Vacancies, formation energies and compounds' faces are unchecked."], "members": [{"member": "(0001)", "note": "Its cell has 90 sites. We chose this cut among ideal ones. In r²SCAN the Al adatom on (0001) forms for under 0.15 eV, so in equilibrium this face wouldn't stay as it was cut. In r²SCAN the Cu adatom on (0001) forms for under 0.15 eV, so in equilibrium this face wouldn't stay as it was cut.", "r²SCAN": 2.13, "PBEsol": 1.98, "RPBE": 1.7}, {"member": "(0001), in a rearranged cut", "note": "Its cell has 90 sites. Its face's top atoms have shifted, to a form that DFT puts under the ideal cut. In r²SCAN the Al adatom on (0001) forms for under 0.15 eV, so in equilibrium this face wouldn't stay in this form. In r²SCAN the Cu adatom on (0001) forms for under 0.15 eV, so in equilibrium this face wouldn't stay in this form.", "r²SCAN": 1.93, "PBEsol": 1.77, "RPBE": 1.4}, {"member": "(10-10)", "note": "Its cell has 84 sites. In r²SCAN the Al vacancy on (10-10) rests at 0 K as Cu vacancy and Cu on Al's site, which is 0.59 eV lower, and its barrier counts from there. From the route's own lowest form its barrier is 0.67 eV in r²SCAN. On the potential it also had a lower form that was too wide, deep or tangled to be followed. In r²SCAN the Al adatom on (10-10) forms for under 0.15 eV, so in equilibrium this face wouldn't stay as it was cut. In r²SCAN the Cu vacancy on (10-10) forms for under 0.15 eV, so in equilibrium this face wouldn't stay as it was cut.", "r²SCAN": 1.68, "PBEsol": 1.59, "RPBE": 1.35}, {"member": "(11-20)", "note": "Its cell has 100 sites. In r²SCAN the Al adatom on (11-20) forms for under 0.15 eV, so in equilibrium this face wouldn't stay as it was cut. In r²SCAN the Cu adatom on (11-20) forms for under 0.15 eV, so in equilibrium this face wouldn't stay as it was cut.", "r²SCAN": 1.7, "PBEsol": 1.71, "RPBE": 1.21}], "agreement": {"margin": 0.05, "all methods": {"on_each_member's_sign": {"agree": 4, "disagree": 0}, "on_each_pair's_order": {"agree": 4, "disagree": 1, "too_close_to_tell": 1}}, "PBEsol against r²SCAN": {"on_each_member's_sign": {"agree": 4, "disagree": 0}, "on_each_pair's_order": {"agree": 5, "disagree": 0, "too_close_to_tell": 1}, "mean_difference": -0.0975, "mean_absolute_difference_as_percent_of_the_mean_size": 5.5, "mean_absolute_difference_in_changes_between_members_as_percent_of_their_mean_size": 36.1}, "RPBE against r²SCAN": {"on_each_member's_sign": {"agree": 4, "disagree": 0}, "on_each_pair's_order": {"agree": 4, "disagree": 0, "too_close_to_tell": 2}, "mean_difference": -0.445, "mean_absolute_difference_as_percent_of_the_mean_size": 23.9, "mean_absolute_difference_in_changes_between_members_as_percent_of_their_mean_size": 41.8}}}]}